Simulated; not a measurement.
{"formula": "Li2NiPdH6", "space_group": "Fm-3m", "property": "electric field gradients and quadrupole couplings", "method": {"name": "r²SCAN", "program": "dft", "known_error": "In our tests on 74 crystals, 83 quadrupole couplings of various elements lay typically 10% from the measured ones, and within 25% four times in five, though small ones can be far off."}, "notes": ["The gradients are for atoms at rest. Vzz is the tensor's principal value of largest size. A coupling is the size of eQVzz/h, for the isotope's tabulated quadrupole moment Q (Stone, IAEA, INDC(NDS)-0833, 2021).", "Our tests had no ²H."], "values": {"sites": {"Li": {"Vzz_1e21_V_per_m2": 0.0}, "Ni": {"Vzz_1e21_V_per_m2": 0.0}, "Pd": {"Vzz_1e21_V_per_m2": 0.0}, "H": {"Vzz_1e21_V_per_m2": 1.2, "asymmetry": 0.0, "Vzz_axis": "along ⟨100⟩ (along its bonds to Ni and Pd)", "isotope": "2H", "quadrupole_coupling_size_MHz": 0.083, "highest_NQR_line_MHz": 0.062}}}, "structure": {"cell": {"a": 6.702}, "sites": [["Li", "8c", 0.25, 0.25, 0.25], ["Ni", "4a", 0, 0, 0], ["Pd", "4b", 0.5, 0.5, 0.5], ["H", "24e", 0.2372, 0, 0]], "relaxed_in": "r²SCAN", "starting_structure": "a calculated one from the Open Quantum Materials Database"}, "ground_state": {"method": "r²SCAN", "program": "dft", "energy_above_hull_meV_per_atom": 7, "magnetic_order": "none"}, "notes_on_the_results": {"notes": ["Among the atoms of H, Vzz lies along 3 different directions.", "The remaining notes are on the crystal's structure and ground state.", "The crystal's relaxation began in space group R-3 with 10 atoms in the primitive cell, and ended within 0.03 Å of the higher symmetry of space group Fm-3m."]}, "run_times": {"this_property": ["r²SCAN single point with electric field gradients, 2 runs (10 atoms): 14 s (14×14×14 k-mesh) and 17 s (17×17×17 k-mesh) on 16 vCPUs (Intel Xeon)."]}}